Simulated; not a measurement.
{"formula": "LaPtGa", "space_group": "P-6m2", "property": "relaxed structure and formation energy", "method": {"name": "r²SCAN", "program": "our DFT code", "known_error": "On alloys and other crystals with few anions or none in our tests, it missed measured formation enthalpies by 0.05 eV per atom and volumes by 1.5% on average. Its competing phases and elements may have used any of our builds. Put on one zero, their energies agreed within 0.13 meV per atom in nine of ten, but about one magnetic run in fifty ended in another state."}, "notes": ["A learned potential took the relaxation's first steps, and DFT finished it. No distortion of lower symmetry was looked for, except any that an order of spins or orbitals brings, so the crystal may be unstable against one.", "The values with spin–orbit coupling rest on a further run, with no atom moved. All the others leave it out. In our tests on six compounds, our DFT code and VASP differed by 0.01 eV per atom on average in the coupling's effect on the formation energy.", "The hull is built from a list of measured and predicted phases of these elements, in the same method. Most of those were relaxed by a learned potential and then loosely by DFT, which in a few left the potential's cell as it was.", "In our tests the cohesive energies of 22 transition metals missed by 0.4 eV per atom on average, and a compound carries its elements' errors in proportion.", "The states at the Fermi level are averaged over about 0.1 eV.", "The formation energy is relative to double hcp La, fcc Pt and α-Ga."], "structure": {"cell": {"a": 4.441, "c": 4.014}, "sites": [["La", "1a", 0, 0, 0], ["Pt", "1d", "1/3", "2/3", 0.5], ["Ga", "1f", "2/3", "1/3", 0.5]], "relaxed_in": "r²SCAN", "before_relaxation": {"source": "a calculated one from the Alexandria database", "space_group": "P-6m2", "cell": {"a": 4.48, "c": 3.972}, "sites": [["La", "1a", 0, 0, 0], ["Pt", "1d", "1/3", "2/3", 0.5], ["Ga", "1f", "2/3", "1/3", 0.5]]}}, "values": {"formation_energy_eV_per_atom": -1.098, "energy_above_hull_meV_per_atom": 26, "cohesive_energy_eV_per_atom": 5.25, "band_gap_eV": 0.0, "states_at_fermi_level_per_eV_per_atom": 0.59, "unenhanced_sommerfeld_coefficient_mJ_per_K2_per_mol_of_atoms": 1.39, "density_g_per_cm3": 9.78, "volume_Å3_per_atom": 22.86, "magnetic_order": "none", "formation_energy_with_spin_orbit_eV_per_atom": -1.084, "band_gap_with_spin_orbit_eV": 0.0, "states_at_fermi_level_with_spin_orbit_per_eV_per_atom": 0.62, "dimensions_of_bonding": 3, "is_polar": false, "nearest_neighbours_Å": {"Pt–Ga": 2.56, "La–Pt": 3.26}, "neighbours": {"La": "6 Pt at 3.26 Å, 6 Ga at 3.26 Å and 2 La at 4.01 Å", "Pt": "3 Ga at 2.56 Å and 6 La at 3.26 Å", "Ga": "3 Pt at 2.56 Å and 6 La at 3.26 Å"}, "lowest_mixture_of_other_formulas": [{"formula": "La3Pt4Ga4", "space_group": "Immm", "share_of_atoms": 0.458, "formation_energy_eV_per_atom": -1.119, "structure_is_by_analogy": true}, {"formula": "La3Pt2Ga4", "space_group": "C2/m", "share_of_atoms": 0.375, "formation_energy_eV_per_atom": -1.01, "structure_is_from": "Alexandria"}, {"formula": "LaPt", "space_group": "Cmcm", "share_of_atoms": 0.167, "formation_energy_eV_per_atom": -1.273, "structure_is_from": "the Materials Project"}], "energy_above_that_mixture_meV_per_atom": 6}, "notes_on_the_results": {"notes": ["The crystal lies 26 meV per atom above another structure of this formula, one from the Materials Project in space group Pnma. That structure has a formation energy of −1.123 eV per atom and 21.6 Å³ per atom, and is listed with 12 atoms in its primitive cell. On its own mesh of k-points, that structure's gap is zero in r²SCAN. The Materials Project or the COD lists a sample in that space group.", "No lower state came from starting with parallel or opposed spins."]}, "run_times": {"relaxation_and_ground_state": ["The learned potential PET-MAD, first guess at the structure, which DFT may not use (3 atoms): 16 s on 4 vCPUs (Intel Xeon).", "Our DFT code, r²SCAN single point, 10 runs: from 6 s (3 atoms, 576 k-points, light settings) to 35 s (6 atoms, 288 k-points, spin-polarised, light settings) on 4 vCPUs (Intel Xeon), summing to 2.4 min.", "Our DFT code, r²SCAN relaxation (3 atoms, 9×9×9 k-mesh, 5 steps): 15 s on 4 vCPUs (Intel Xeon).", "Our DFT code, r²SCAN relaxation (3 atoms, 3,825 k-points, 5 steps): 27 s on 16 vCPUs (Intel Xeon).", "Our DFT code, r²SCAN single point with band energies (3 atoms, 810 k-points, bands at 255 k-points): 15 s on 4 vCPUs (Intel Xeon).", "Our DFT code, r²SCAN single point with density of states (3 atoms, 2,366 k-points): 17 s on 4 vCPUs (Intel Xeon).", "Our DFT code, r²SCAN+SOC single point with density of states (3 atoms, 2,366 k-points): 22 s on 16 vCPUs (Intel Xeon).", "Together these used 27 vCPU-minutes."]}}